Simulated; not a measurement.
{"material": "amorphous Zr₀.₆Ge₀.₄O₂ on 3C-SiC", "family": "amorphous insulators on silicon, germanium and other cubic channels", "design": {"channel": "3C-SiC", "host": "Zr", "guest": "Ge", "share": 0.4, "nitrogen": 0}, "what": "band alignment of amorphous Zr₀.₆Ge₀.₄O₂ and 3C-SiC(001), as the mean of 10 stacks", "method": "A stack is periodic, with two abrupt interfaces on 3C-SiC(001), and has no native oxide, interlayer, hydrogen or fixed charge. Both of the channel's faces end in Si. The insulator has just enough extra anions to take the electrons of the faces' cut bonds. The insulator was melted and quenched between the faces by the learned potential PET-MAD, with every mass set to 25 u, under restraints that keep the channel whole, its back bonds free of anions, the anions apart and the film unpolarised. Then r²SCAN relaxed it for up to about eight steps at one k-point, with the channel's inner planes held, and lined up the two sides by the potentials at their atoms. The insulator's edges are medians over 6 cells of the glass alone, which PET-MAD quenched and r²SCAN relaxed. They are from PBE0 with 1/ε∞ of exact exchange, in one snapshot of PET-MAD's zero-point and 300 K vibrations. The channel's edges are HSE06's at r²SCAN's lattice, with the valence edge raised as spin–orbit coupling raises r²SCAN's. The code is our DFT code, but for the channel's lattice and spin–orbit shift and the glass's ε∞, which are VASP's. The optical permittivity is from r²SCAN in VASP.", "check_against_measurements": {"summary": "This method failed its check, against internal photoemission from one group on 12 channels and photoemission from seven groups on silicon. Between channels, a change in the insulator's conduction edge over the channel's valence edge was 0.68 eV off (root mean square), where 0.5 was allowed and predicting no change gives 0.70. A change of insulator was 0.69 eV off for electrons, against 0.64, and 0.87 for holes, against 0.92. Without silica, both were about twice as far off as predicting no change. Against internal photoemission, the conduction edges of insulators other than silica lay 0.5 eV too low on silicon, on average, and 0.5 eV too high on germanium. Barriers for holes were 0.7 eV too high on average, and Al₂O₃'s and HfO₂'s on silicon 0.9 to 2.3 eV too high. Nine of the alloy channels weren't compared, SiGe among them. The channel's gap, which the barrier for electrons subtracts, is unchecked, as are the density, the permittivity and the bonds.", "properties": {}}, "caveats": ["The potential feels no long-range field, and it sets where the ions near the interface end up, and so the interface's dipole. Melting eight pairs again in r²SCAN moved their mean barriers by up to 0.7 eV, and the standard errors leave that out.", "A stack has a gap if r²SCAN gives it over 0.3 eV at its one k-point. The others are averaged in, and the mean is unsound if they are the majority.", "By our own rule, a cell is partly crystallised if its cations' strongest Bragg peak is over half a perfect crystal's. Glassy ones have 0.15 to 0.4 of it, and some lie between.", "The hybrid's gaps of these glasses can miss those of real films by about 2 eV either way. Silica's is 9.9 eV against a measured 8.9 (Afanas'ev and Stesmans, 2000)."], "percent_of_stacks_with_a_gap": 100.0, "channel_gap_ev": 2.221, "values": {"electron_barrier_ev": 1.628, "hole_barrier_ev": 2.273, "insulator_gap_ev": 6.122, "density_g_cm3": 4.411, "optical_permittivity": 3.537}, "standard_errors_of_sampling": {"electron_barrier_ev": 0.165, "hole_barrier_ev": 0.143, "insulator_gap_ev": 0.182, "density_g_cm3": 0.053, "optical_permittivity": 0.05}, "standard_deviation_between_stacks_ev": 0.377, "with_the_glass_edges_from": {"r2scan": {"electron_barrier_ev": 0.982, "hole_barrier_ev": 1.046}, "hse06": {"electron_barrier_ev": 1.354, "hole_barrier_ev": 1.796}, "dielectric_dependent_pbe0_at_rest": {"electron_barrier_ev": 1.827, "hole_barrier_ev": 2.39}}, "partly_crystallised_but_counted_with_the_rest": {"stacks": "0 of 10", "cells_of_the_glass": "0 of 6"}, "definitions": "The barrier for holes is the channel's valence edge less the insulator's, and that for electrons is the insulator's conduction edge less the channel's. By our own rule, the glass's valence edge passes over one filled level for every 20 anions, which in oxides usually puts it 0.2 to 0.7 eV under the highest, and with nitrogen can put it further. Its conduction edge passes over up to as many empty levels that are spread over fewer than ten atoms.", "run_times": ["r²SCAN and HSE06 on the channel's crystal in our DFT code (8 atoms): 9 s on 16 vCPUs (AMD EPYC).", "melt, quench and vibrations of the glass with PET-MAD, 6 runs (105 atoms): 1,960 to 2,184 s each on 4 vCPUs (AMD EPYC).", "r²SCAN relaxation of the glass in our DFT code, 6 runs (105 atoms): 187 to 581 s each on 16 vCPUs (AMD EPYC, Intel Xeon).", "levels of the glass in our DFT code, once with HSE06 and twice with dielectric-dependent PBE0, 6 runs (105 atoms): 316 to 490 s each on 16 vCPUs (AMD EPYC).", "melt and quench of the insulator on the channel with PET-MAD, 10 runs (234 atoms): 622 to 1,656 s each on 16 vCPUs (AMD EPYC, Intel Xeon).", "r²SCAN relaxation of the stack in our DFT code, 10 runs (234 atoms): 103 to 192 s each on 16 vCPUs (AMD EPYC)."]}